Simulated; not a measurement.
{"formula": "RaMg2S3", "space_group": "Immm", "property": "relaxed structure and formation energy", "method": {"name": "r²SCAN", "program": "dft", "known_error": "On compounds other than oxides and halides in our tests, it missed measured formation enthalpies by 0.06 eV per atom and volumes by 1.6% on average."}, "notes": ["A learned potential took the relaxation's first steps, and DFT finished it. No distortion of lower symmetry was looked for, except any that an order of spins or orbitals brings, so the crystal may be unstable against one.", "The values with spin–orbit coupling rest on a further run, with no atom moved. All the others leave it out.", "The hull is built from a list of measured and predicted phases of these elements, in the same method. Most of those were relaxed by a learned potential and then loosely by DFT, which in a few left the potential's cell as it was.", "A label such as S1 counts that element's sites, in the structure's order.", "The formation energy is relative to bcc Ra, hcp Mg and orthorhombic S₈.", "Our list of phases has no other structure of this formula, so none was compared.", "Nearly all the compounds of Ra from which the hull is built are copies of like elements' compounds, so a missing competing phase is likelier than usual.", "Radium has no stable isotope, so this crystal is radioactive.", "The gap in r²SCAN is typically 20 to 30% too narrow, by our tests."], "values": {"formation_energy_eV_per_atom": -1.869, "energy_above_hull_meV_per_atom": 9, "cohesive_energy_eV_per_atom": 4.16, "band_gap_eV": 2.68, "gap_is_direct": false, "least_direct_gap_eV": 3.18, "density_g_per_cm3": 4.29, "volume_Å3_per_atom": 23.92, "magnetic_order": "none", "formation_energy_with_spin_orbit_eV_per_atom": -1.868, "band_gap_with_spin_orbit_eV": 2.68, "least_direct_gap_with_spin_orbit_eV": 3.16, "dimensions_of_bonding": 3, "is_polar": false, "nearest_neighbours_Å": {"Mg–S": 2.47, "Ra–S": 3.36}, "neighbours": {"Ra": "8 S (4 at 3.36 and 4 at 3.39 Å) [RaS₈ cube]", "Mg": "5 S (1 at 2.47, 2 at 2.51 and 2 at 2.63 Å) [MgS₅ trigonal bipyramid]", "S1": "2 Mg at 2.47 Å (180° apart) and 4 Ra at 3.36 Å", "S2": "4 Mg (2 at 2.51 and 2 at 2.63 Å) and 2 Ra at 3.39 Å"}, "shortest_distances_of_other_pairs_Å": {"Mg–Mg": 3.7}, "lowest_mixture_of_other_formulas": [{"formula": "MgS", "space_group": "Fm-3m", "share_of_atoms": 0.5, "formation_energy_eV_per_atom": -1.677, "structure_is_from": "the Materials Project"}, {"formula": "Ra2MgS3", "space_group": "Pnma", "share_of_atoms": 0.5, "formation_energy_eV_per_atom": -2.079, "structure_is_by_analogy": true}], "energy_above_that_mixture_meV_per_atom": 9}, "structure": {"cell": {"a": 4.207, "b": 5.25, "c": 12.996}, "sites": [["Ra", "2a", 0, 0, 0], ["Mg", "4i", 0, 0, 0.3097], ["S", "2c", 0.5, 0.5, 0], ["S", "4j", 0.5, 0, 0.2048]], "relaxed_in": "r²SCAN", "before_relaxation": {"source": "a guess, made by putting other elements into another crystal's structure, with its cell estimated from like compounds, by learned potentials and a fit to DFT's volumes", "space_group": "Immm", "cell": {"a": 4.261, "b": 5.199, "c": 13.018}, "sites": [["Ra", "2a", 0, 0, 0], ["Mg", "4i", 0, 0, 0.3085], ["S", "2c", 0.5, 0.5, 0], ["S", "4j", 0.5, 0, 0.2063]]}}, "notes_on_the_results": {"notes": ["Through its 8 S, Ra shares faces with 2 Ra, edges with 2 Ra and 10 Mg, and corners with 4 Ra and 4 Mg. Through its 5 S, Mg shares edges with 5 Ra and 4 Mg, and corners with 2 Ra and 5 Mg (Mg–S–Mg 114 to 180°).", "The relaxed crystal is itself among the listed phases, one built by analogy with a form of BaMg₂S₃.", "No moments survive from a start with parallel spins.", "The band gap is indirect, from Γ to the zone-boundary point k = (0, 0, 1). The least direct gap lies at the zone-boundary point k = (0, 0, 1). Here k is in the reciprocal axes of the conventional cell."]}, "run_times": {"relaxation_and_ground_state": ["The learned potential PET-MAD, first guess at the structure, which DFT may not use (6 atoms): 12 s on 4 vCPUs (AMD EPYC).", "r²SCAN single point, 3 runs (6 atoms): from 6 s (48 k-points) to 22 s (72 k-points, spin-polarised) on 4 vCPUs (Intel Xeon), summing to 42 s.", "r²SCAN relaxation (6 atoms, 72 k-points, 6 steps): 30 s on 4 vCPUs (Intel Xeon).", "r²SCAN single point with band energies, 2 runs (6 atoms, 72 k-points): 10 s (bands at 8 k-points) and 12 s (bands at 95 k-points) on 4 vCPUs (Intel Xeon).", "r²SCAN+SOC single point with band energies (6 atoms, 48 k-points, bands at 9 k-points): 33 s on 4 vCPUs (Intel Xeon).", "Together these used 9.3 vCPU-minutes."]}}